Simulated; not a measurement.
{"formula": "Pb2SiO4", "space_group": "C2/c", "property": "Bader charges", "method": {"name": "r²SCAN, with Bader's analysis of the density", "program": "our DFT code", "known_error": "In our tests on over 100 crystals, our DFT code's and VASP's mean charges of an element differed by 0.01 e in the median, and by about 0.3 e at most, in perchlorates, where our DFT code's match a calculation with all the electrons."}, "notes": ["Sites are numbered by element in the order of the structure's list, and are given only where an element's atoms differ by 0.05 e or more.", "A Bader charge is not an oxidation state: in a salt it's usually smaller, and in an alloy it also counts how the atoms share the space.", "Our own script averages the atoms' charges, and gives any maximum of the density on a bond between two like atoms of a non-metal or metalloid to those atoms.", "The values leave out spin–orbit coupling.", "The remaining notes are on the crystal's structure and ground state.", "The gap in r²SCAN is typically 20 to 30% too narrow, by our tests.", "With spin–orbit coupling a gap in r²SCAN is usually too narrow, so it needn't be nearer the real one than the gap without."], "caution": "The crystal's structure or ground state is in some doubt; see the notes after the results.", "values": {"mean_charges_e": {"Pb": 1.35, "Si": 3.32, "O": -1.5}, "charges_of_unlike_sites_e": {"O1": -1.7, "O2": -1.71, "O3": -1.71, "O4": -1.54, "O5": -1.54, "O6": -1.55, "O7": -1.55, "O8": -1.21, "O9": -1.22}, "mean_basin_volumes_Å3": {"Pb": 24.0, "Si": 2.8, "O": 15.5}}, "structure": {"cell": {"a": 12.248, "b": 7.603, "c": 19.499, "beta": 96.94}, "sites": [["Pb", "8f", 0.1207, 0.1255, 0.4834], ["Pb", "8f", 0.1242, 0.3761, 0.9911], ["Pb", "8f", 0.1995, 0.1231, 0.1552], ["Pb", "8f", 0.2323, 0.3736, 0.6572], ["Si", "8f", 0.0234, 0.1595, 0.8305], ["Si", "8f", 0.0234, 0.4106, 0.3305], ["O", "4e", 0, 0.3428, 0.25], ["O", "4e", 0, 0.9082, 0.25], ["O", "8f", 0.031, 0.3746, 0.8283], ["O", "8f", 0.079, 0.3557, 0.1281], ["O", "8f", 0.0797, 0.106, 0.6288], ["O", "8f", 0.1388, 0.0866, 0.8688], ["O", "8f", 0.1393, 0.3389, 0.3688], ["O", "8f", 0.2031, 0.376, 0.543], ["O", "8f", 0.2047, 0.1265, 0.0428]], "relaxed_in": "r²SCAN", "starting_structure": "a calculated one from the Materials Cloud three-dimensional crystals database, as copied in the data set Massive Atomic Diversity"}, "ground_state": {"method": "r²SCAN", "program": "our DFT code", "energy_above_hull_meV_per_atom": 0, "magnetic_order": "none"}, "notes_on_the_results": {"notes": ["The remaining notes are on the crystal's structure and ground state.", "The ground state's band edges weren't searched for again with spin–orbit coupling, so its gap with that may be too wide."]}, "run_times": {"this_property": ["Our DFT code, r²SCAN single point with Bader charges (56 atoms, 42 k-points): 48 s on 16 vCPUs (Intel Xeon)."]}}